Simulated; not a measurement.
{"formula": "Zr4TaIn3", "space_group": "I4/mmm", "property": "Bader charges", "method": {"name": "r²SCAN, with Bader's analysis of the density", "program": "our DFT code", "known_error": "In our tests on over 100 crystals, our DFT code's and VASP's mean charges of an element differed by 0.01 e in the median, and by about 0.3 e at most, in perchlorates, where our DFT code's match a calculation with all the electrons."}, "notes": ["A Bader charge is not an oxidation state: in a salt it's usually smaller, and in an alloy it also counts how the atoms share the space.", "Our own script averages the atoms' charges, and gives any maximum of the density on a bond between two like atoms of a non-metal or metalloid to those atoms.", "Electrons between the atoms, as in an electride, count as an atom's unless the density has a maximum there.", "The values leave out spin–orbit coupling."], "structure": {"cell": {"a": 4.833, "c": 14.754}, "sites": [["Zr", "8g", 0, 0.5, 0.1201], ["Ta", "2a", 0, 0, 0], ["In", "2b", 0, 0, 0.5], ["In", "4e", 0, 0, 0.2443]], "relaxed_in": "r²SCAN", "starting_structure": "a calculated one from the Alexandria database"}, "values": {"mean_charges_e": {"Zr": 0.98, "Ta": -0.93, "In": -1.0}, "mean_basin_volumes_Å3": {"Zr": 17.6, "Ta": 25.3, "In": 25.6}}, "ground_state": {"method": "r²SCAN", "program": "our DFT code", "energy_above_hull_meV_per_atom": 59, "magnetic_order": "none"}, "run_times": {"this_property": ["Our DFT code, r²SCAN single point with Bader charges (8 atoms, 512 k-points): 27 s on 4 vCPUs (AMD EPYC)."]}}